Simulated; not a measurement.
{"property": "binding energies and charge levels of a defect pair", "host": "Hf₀.₅Zr₀.₅O₂ in hafnia's polar orthorhombic form, with Hf and Zr in alternate (001) planes", "formula": "HfZrO4", "space_group": "Pc", "defect": "Al on a site of Zr next to Ga on a site of Hf", "symbol": "Al_Zr–Ga_Hf", "method": "The defects' values and the gaps are calculated by DFT, and not measured. The main ones are the hybrid HSE06's, with PBE0's and r²SCAN's beside them where those were obtained. The program is the DFT code, a plane-wave PAW code, at 420 eV, with one mean-value k-point in each supercell. In every functional the cell is held at r²SCAN's lattice, and the host's sites and the distances between them are r²SCAN's. At each charge r²SCAN relaxed many starts in the small cell (sites, bonds made or broken, spins and random moves), and the best of those in the main cell. HSE06 then relaxed the best few at the charges that might be stable, with further starts where a carrier might settle on one atom. PBE0, whose gap is wider, relaxed HSE06's lowest states again. Charged cells have Kumagai and Oba's correction (Phys. Rev. B 89, 195205), by our own code, with the static permittivity. Band edges are the perfect crystal's in the same functional, a hybrid's from a coarse mesh plus r²SCAN's change to a fine one, and they aren't shifted to the measured gap. As a check of the size, r²SCAN's lowest structures were relaxed again in the large cell. There is no spin–orbit coupling, dispersion term or vibrational energy. Each run's spin is collinear and fixed. Open shells with no net spin were tried only on dangling bonds in a covalent crystal, or where some moments had turned over by themselves. Holes on separate anions were mostly tried only with parallel spins, so their net spin is undecided.", "known_error": "Against 60 measured levels of pairs, most of them in Si and none a deep one in an oxide, this method's HSE06 missed by 0.09 eV on average and by at most 0.42, so close levels or spins may be in the wrong order, and 14 of the 60 came out metastable or at or beyond a band's edge. Against 18 measured binding energies HSE06 missed by 0.21 eV on average and by at most 0.74, nearly always binding too strongly. Other functionals' values weren't checked against measurements. Levels in wide-gap oxides and nitrides are probably less sure, since they move with the share of exact exchange. The large cell moved about 95% of r²SCAN's levels and bindings by 0.09 eV or less, though it tends to move a layered host's further. Searching 61 defects again, with three times the random moves, found a lower state in HSE06 for 5 of them, by 0.2 to 0.5 eV, and at 7 of 183 stable charges.", "definitions": "The two parts are nearest neighbours of their kinds of site, and an interstitial lies beside its partner or on an atom beside it. A binding energy is the separate parts' energy less the pair's, so it's positive where they attract. At a fixed charge the parts share it in the cheapest way that their counted states allow, which may leave a hole (h⁺) or an electron (e⁻) to the crystal. At a given Fermi level each has its own stable charge, and electrons come and go at that level. A neutral defect is the lowest of its neutral state and its charged ones with their carriers given to the crystal, at the band's edge or self-trapped. Each charge has the lowest sites, shape and spin that were found for it, so a level may join states on unlike sites. Levels are thermodynamic. Stable charges, structures and unlabelled values are HSE06's. A level at or just beyond an edge is of a localised state, and may lie inside the real gap, above all where HSE06's is too narrow. Another functional's values are for the same charges, from its own valence band, and may lie outside its own gap. They're left out where no such state was obtained in it, or its lowest isn't counted. A state isn't counted if a carrier has over 30% of its weight spread on the far half of the atoms, so shallow, hydrogen-like levels are missing, and such a donor or acceptor shows as charged across the gap. Nor is one in which the host breaks down at an extreme charge, by joining its anions with more holes than the parts bring or by further atoms leaving their sites, though most that have a milder charge's shape do count, as do most pairs with v_O at +2. Such states weren't searched in full. A state's energy is its cell's less the perfect cell's, with its electrons exchanged at the valence band's top and no reservoir for its atoms. Its nearest atoms are in Å from its middle. An atom's moment is the spin in its share of the cell, which can be a neighbour's dangling bond's. A small v is a vacancy.", "notes_with_values_in_HSE06_unless_they_name_another_method": ["At charges of +5 and above the search is much less sure in this polar host. In HSE06, like defects in polar HfO₂ and Hf₀.₅Zr₀.₅O₂ differed there by up to 2 eV.", "Some of these results are doubtful; see the notes after them."], "band_gap_eV": {"HSE06": 5.58, "PBE0": 6.35, "r2SCAN": 4.47}, "binding_energies": {"at_fixed_charge": [{"reaction": "Al_Zr(0) + Ga_Hf(+1) → Al_Zr–Ga_Hf(+1)", "doubt": "Undecided, since in HSE06 it would move by -1.0 eV with the rearranged states that aren't counted.", "binding_eV": {"HSE06": 1.32, "PBE0": 1.31, "r2SCAN": 0.9}}, {"reaction": "Al_Zr(0) + Ga_Hf(0) → Al_Zr–Ga_Hf(0)", "doubt": "Undecided, since in HSE06 it would move by -0.7 eV with the rearranged states that aren't counted.", "binding_eV": {"HSE06": 1.05, "PBE0": 1.04, "r2SCAN": 0.63, "r2SCAN_in_the_large_cell": 0.67}}, {"reaction": "Al_Zr(-1) + Ga_Hf(-1) → Al_Zr–Ga_Hf(-2)", "binding_eV": {"HSE06": 0.14, "PBE0": 0.14, "r2SCAN": 0.14, "r2SCAN_in_the_large_cell": 0.12}}, {"reaction": "Al_Zr(-1) + Ga_Hf(-3) → Al_Zr–Ga_Hf(-4)", "binding_eV": {"HSE06": -0.06, "PBE0": -0.06, "r2SCAN": -0.12, "r2SCAN_in_the_large_cell": -0.06}}], "by_fermi_level_in_HSE06": [{"fermi_level": "the host's own trapped hole's", "reaction": "Al_Zr(+1) + Ga_Hf(+1) + e⁻ → Al_Zr–Ga_Hf(+1)", "doubt": "Undecided, since in HSE06 it would move by -2.9 eV with the rearranged states that aren't counted.", "binding_eV": {"HSE06": 1.14}}, {"fermi_level": "mid-gap", "reaction": "Al_Zr(-1) + Ga_Hf(-1) → Al_Zr–Ga_Hf(-2)", "binding_eV": {"HSE06": 0.14}}, {"fermi_level": "the conduction band's bottom", "reaction": "Al_Zr(-1) + Ga_Hf(-3) → Al_Zr–Ga_Hf(-4)", "binding_eV": {"HSE06": -0.06}}], "between_neutral_defects_in_HSE06": {"binding_eV": {"HSE06": 1.05}, "with_their_carriers_in_the_crystal": []}}, "stable_charges_in_HSE06": [1, 0, -2, -4], "charge_transition_levels": [{"transition": "(+1/0)", "above_valence_band_eV": {"HSE06": 0.81, "PBE0": 1.2, "r2SCAN": 0.16, "r2SCAN_in_the_large_cell": 0.13}, "below_conduction_band_in_HSE06_eV": 4.77}, {"transition": "(0/-2)", "above_valence_band_eV": {"HSE06": 1.39, "PBE0": 1.77, "r2SCAN": 0.53, "r2SCAN_in_the_large_cell": 0.55}, "below_conduction_band_in_HSE06_eV": 4.19}, {"transition": "(-2/-4)", "above_valence_band_eV": {"HSE06": 5.4, "PBE0": 5.8, "r2SCAN": 4.65, "r2SCAN_in_the_large_cell": 4.62}, "below_conduction_band_in_HSE06_eV": 0.18}], "levels_of_metastable_charges_between": [{"transition": "(0/-1)", "above_valence_band_eV": {"HSE06": 1.68, "r2SCAN": 0.66}, "below_conduction_band_in_HSE06_eV": 3.9}, {"transition": "(-1/-2)", "above_valence_band_eV": {"HSE06": 1.1, "r2SCAN": 0.4}, "below_conduction_band_in_HSE06_eV": 4.48}, {"transition": "(-3/-4)", "above_valence_band_eV": {"HSE06": 5.21, "r2SCAN": 4.52}, "below_conduction_band_in_HSE06_eV": 0.38}], "parts_alone": {"Al_Zr": {"stable_charges_in_HSE06": [1, 0, -1], "charge_transition_levels": [{"transition": "(+1/0)", "above_valence_band_eV": {"HSE06": 0.52, "PBE0": 0.9, "r2SCAN": -0.1, "r2SCAN_in_the_large_cell": -0.11}, "below_conduction_band_in_HSE06_eV": 5.06}, {"transition": "(0/-1)", "above_valence_band_eV": {"HSE06": 1.02, "PBE0": 1.4, "r2SCAN": 0.35, "r2SCAN_in_the_large_cell": 0.35}, "below_conduction_band_in_HSE06_eV": 4.56}]}, "Ga_Hf": {"stable_charges_in_HSE06": [1, 0, -1, -3], "charge_transition_levels": [{"transition": "(+1/0)", "above_valence_band_eV": {"HSE06": 0.55, "PBE0": 0.93, "r2SCAN": -0.11}, "below_conduction_band_in_HSE06_eV": 5.04}, {"transition": "(0/-1)", "above_valence_band_eV": {"HSE06": 0.85, "PBE0": 1.24, "r2SCAN": 0.22, "r2SCAN_in_the_large_cell": 0.21}, "below_conduction_band_in_HSE06_eV": 4.73}, {"transition": "(-1/-3)", "above_valence_band_eV": {"HSE06": 5.3, "PBE0": 5.69, "r2SCAN": 4.52, "r2SCAN_in_the_large_cell": 4.53}, "below_conduction_band_in_HSE06_eV": 0.28}], "levels_of_metastable_charges_between": [{"transition": "(-1/-2)", "above_valence_band_eV": {"HSE06": 5.43, "PBE0": 5.84, "r2SCAN": 4.62, "r2SCAN_in_the_large_cell": 4.63}, "below_conduction_band_in_HSE06_eV": 0.15}, {"transition": "(-2/-3)", "above_valence_band_eV": {"HSE06": 5.17, "PBE0": 5.55, "r2SCAN": 4.42, "r2SCAN_in_the_large_cell": 4.43}, "below_conduction_band_in_HSE06_eV": 0.41}]}}, "states": [{"method": "HSE06", "charge": 1, "stable_for_fermi_levels_eV": [0.0, 0.81], "net_spin_μB": 1, "structure": "One Al lies 0.47 Å from a 7-fold site of Zr, with 6 O at 1.83 to 2.22 Å. One Ga lies 0.33 Å from a 7-fold site of Hf, with 6 O at 1.96 to 2.11 Å. Those two atoms are 3.31 Å apart. Of the host's other atoms, these have drawn together: O–O from 2.73 to 1.46 Å. Of the host's other atoms, these have drawn apart: O–Zr from 2.16 to 3.29 Å. Its largest moments, in μB, are 0.81 on O and 0.11 on O.", "energy_eV": {"HSE06": 15597.934}, "of_which_Kumagai_Oba_correction_eV": -0.255, "nearest_atoms": ["Al 0.93 0.05 1.37", "Ga -0.93 -0.05 -1.37", "O 2.37 0.84 2.18", "O -0.19 1.20 2.34", "O 1.07 -1.44 0.23", "O 0.52 -1.11 2.81", "O 0.20 1.10 -0.10", "O -0.20 1.19 -2.70", "O -2.40 0.80 -0.38", "O 0.38 -1.24 -2.35", "O -2.02 -1.57 -2.25", "O -0.39 -1.32 0.23", "O -2.93 1.00 -2.94", "O 2.86 0.99 -0.38"], "next_state_found": {"method": "HSE06", "higher_by_eV": {"HSE06": 1.03}, "net_spin_μB": 1, "structure": "One Al lies 0.39 Å from a 7-fold site of Zr, with 6 O at 1.87 to 2.04 Å. One Ga lies on a 7-fold site of Hf, with 6 O at 1.97 to 2.05 Å. Those two atoms are 4.38 Å apart. Its largest moments, in μB, are 0.88 on O, 0.86 on O, -0.55 on O and -0.36 on O. With opposed moments it may be a broken-symmetry stand-in, in which case the true spin state and the gaps to other spins may differ."}}, {"method": "HSE06", "charge": 0, "stable_for_fermi_levels_eV": [0.81, 1.39], "net_spin_μB": 0, "structure": "One O lies between the sites, with 1 O at 1.46 Å, 1 Al at 1.89 Å and 1 Hf at 2.33 Å. One Al lies 0.47 Å from a 7-fold site of Zr, with 6 O at 1.83 to 2.27 Å. One Ga lies on a 7-fold site of Hf, with 6 O at 1.94 to 2.42 Å. A 3-fold site of O is empty, 1.02 Å from the O, 2.45 Å from the Al and 3.90 Å from the Ga.", "energy_eV": {"HSE06": 15598.749}, "of_which_Kumagai_Oba_correction_eV": 0, "nearest_atoms": ["O 0.34 -0.55 0.12", "Al 0.22 0.94 1.28", "Ga -1.80 0.62 -1.59", "O -1.12 -0.44 0.09", "O 1.66 1.70 2.11", "O -0.90 2.07 2.29", "O -0.49 2.01 -0.12", "O -0.19 -0.26 2.71", "O -2.80 -0.87 -2.33", "O -0.96 1.98 -2.75", "O -3.11 1.63 -0.47", "O -0.26 -0.40 -2.49", "Hf 0.64 -2.00 -1.69", "O 2.01 -3.07 -0.33", "Zr 3.20 -2.03 1.02", "O -3.64 1.85 -3.01", "O 3.78 -0.33 0.16", "O -0.63 -3.03 -0.34", "O 2.42 -0.95 2.64", "O 2.15 1.85 -0.46", "O 2.38 -0.94 -2.32"], "next_state_found": {"method": "HSE06", "higher_by_eV": {"HSE06": 0.04}, "net_spin_μB": 0, "structure": "One O lies between the sites, with 1 O at 1.44 Å, 1 Ga at 1.95 Å and 1 Hf at 2.18 Å. One Al lies 0.48 Å from a 7-fold site of Zr, with 5 O at 1.80 to 2.01 Å. One Ga lies 0.49 Å from a 7-fold site of Hf, with 5 O at 1.85 to 2.18 Å. A 4-fold site of O is empty, 1.11 Å from the O, 2.55 Å from the Al and 2.32 Å from the Ga."}}, {"method": "HSE06", "charge": -1, "stable_for_fermi_levels_eV": null, "net_spin_μB": 1, "structure": "One Al lies 0.38 Å from a 7-fold site of Zr, with 6 O at 1.91 to 2.00 Å. One Ga lies on a 7-fold site of Hf, with 6 O at 1.92 to 2.30 Å. Those two atoms are 3.90 Å apart. Its largest moments, in μB, are 0.87 on O.", "energy_eV": {"HSE06": 15600.428}, "of_which_Kumagai_Oba_correction_eV": 0.386}, {"method": "HSE06", "charge": -2, "stable_for_fermi_levels_eV": [1.39, 5.4], "net_spin_μB": 0, "structure": "One Al lies 0.33 Å from a 7-fold site of Zr, with 6 O at 1.88 to 2.10 Å. One Ga lies 0.56 Å from a 7-fold site of Hf, with 5 O at 1.89 to 2.13 Å. Those two atoms are 3.33 Å apart.", "energy_eV": {"HSE06": 15601.531}, "of_which_Kumagai_Oba_correction_eV": 0.899, "nearest_atoms": ["Al -0.29 1.12 1.19", "Ga 0.29 -1.12 -1.19", "O 0.73 -0.25 0.42", "O -0.66 0.10 -2.28", "O -0.67 0.20 2.81", "O 1.16 2.13 2.08", "O -1.86 0.25 0.35", "O -1.10 -2.37 -0.42", "O 1.92 -0.51 -2.24", "O -1.39 2.50 2.22", "O -1.01 2.46 -0.25", "O 1.47 -2.69 -0.35", "O 1.40 -3.00 -2.94", "O 1.68 2.39 -0.48", "O -1.49 -2.65 -2.99"], "next_state_found": {"method": "HSE06", "higher_by_eV": {"HSE06": 0.03}, "net_spin_μB": 0, "structure": "One Al lies on a 7-fold site of Zr, with 6 O at 1.88 to 2.17 Å. One Ga lies on a 7-fold site of Hf, with 6 O at 1.93 to 2.26 Å. Those two atoms are 4.14 Å apart."}}, {"method": "HSE06", "charge": -3, "stable_for_fermi_levels_eV": null, "net_spin_μB": 1, "structure": "One Al lies 0.32 Å from a 7-fold site of Zr, with 6 O at 1.88 to 2.10 Å. One Ga lies 0.49 Å from a 7-fold site of Hf, with 5 O at 1.94 to 2.44 Å. Those two atoms are 3.37 Å apart. Its largest moments, in μB, are 0.49 on Ga.", "energy_eV": {"HSE06": 15607.126}, "of_which_Kumagai_Oba_correction_eV": 1.546}, {"method": "HSE06", "charge": -4, "stable_for_fermi_levels_eV": [5.4, 5.58], "net_spin_μB": 0, "structure": "One Al lies 0.31 Å from a 7-fold site of Zr, with 6 O at 1.87 to 2.21 Å. One Ga lies on a 7-fold site of Hf, with 5 O at 2.01 to 2.59 Å. Those two atoms are 3.77 Å apart.", "energy_eV": {"HSE06": 15612.333}, "of_which_Kumagai_Oba_correction_eV": 2.318, "nearest_atoms": ["Al -1.54 -0.04 -1.09", "Ga 1.54 0.04 1.09", "O -0.38 1.21 -0.32", "O -1.88 -0.94 0.58", "O -3.04 -0.93 -1.89", "O -0.48 -1.43 -1.90", "O 0.76 -1.76 0.67", "O -2.24 1.33 -2.43", "O -2.75 1.38 0.10", "O 0.13 1.06 2.55", "O 3.53 -1.00 0.47", "O 2.19 -0.91 3.33", "O 2.99 1.54 2.62", "O 3.20 1.82 -0.21", "O 0.54 1.27 -2.67"], "next_state_found": {"method": "HSE06", "higher_by_eV": {"HSE06": 0.36}, "net_spin_μB": 0, "structure": "One Al lies 0.49 Å from a 7-fold site of Zr, with 5 O at 1.81 to 2.13 Å. One Ga lies on a 7-fold site of Hf, with 7 O at 2.13 to 2.67 Å. Those two atoms are 3.42 Å apart."}}, {"method": "HSE06", "charge": -5, "stable_for_fermi_levels_eV": null, "net_spin_μB": 1, "structure": "One Ga lies 0.40 Å from a 7-fold site of Hf, with 3 O at 1.97 to 2.36 Å and 1 Zr at 2.89 Å. One Al lies 0.31 Å from a 7-fold site of Zr, with 6 O at 1.85 to 2.25 Å. Those two atoms are 3.70 Å apart. Its largest moments, in μB, are 0.30 on Zr and 0.29 on Zr.", "energy_eV": {"HSE06": 15618.106}, "of_which_Kumagai_Oba_correction_eV": 3.214}, {"method": "HSE06", "charge": -6, "stable_for_fermi_levels_eV": null, "net_spin_μB": 0, "structure": "One Ga lies 0.50 Å from a 7-fold site of Hf, with 3 O at 1.95 to 2.53 Å and 1 Zr at 2.75 Å. One Al lies 0.31 Å from a 7-fold site of Zr, with 6 O at 1.83 to 2.22 Å. Those two atoms are 3.68 Å apart. Of the host's other atoms, these have drawn together: Hf–O from 3.28 to 2.48 Å.", "energy_eV": {"HSE06": 15624.03}, "of_which_Kumagai_Oba_correction_eV": 4.137}], "search": {"charges_tried": [-8, -7, -6, -5, -4, -3, -2, -1, 0, 1, 2], "r2SCAN_relaxations_in_the_small_cell": 610, "r2SCAN_relaxations_in_the_main_cell": 94, "HSE06_relaxations": 56}, "host_crystal": {"lattice": "relaxed in r²SCAN", "primitive_cell_Å": ["0.0000 5.0513 0.0000", "-0.0078 0.0000 5.0786", "5.2656 0.0000 -0.0080"], "atoms_Å": ["Hf 0.1747 1.1744 0.0010", "Zr 5.1052 3.8692 2.5347", "Zr 2.4724 1.1821 2.5387", "Hf 2.8075 3.8769 -0.0031", "O 0.6838 2.1651 1.8207", "O 4.5383 2.8609 4.3656", "O 1.9054 2.1904 4.3696", "O 3.3166 2.8862 1.8166", "O 1.2180 4.8622 3.8199", "O 4.0558 0.1906 1.2611", "O 1.4230 4.8608 1.2651", "O 3.8508 0.1891 3.8159"], "static_permittivity_in_r2SCAN_xx_yy_zz": [20.5, 25.8, 24.5], "supercells": {"small": {"atoms": 96, "nearest_image_Å": 10.5}, "main": {"atoms": 144, "nearest_image_Å": 12.5, "matrix": [[-2, 1, -1], [1, -2, -1], [-1, -2, 1]], "k_point": [0.188, 0.187, -0.25]}, "large": {"atoms": 312, "nearest_image_Å": 16}}}, "notes_on_the_results": {"notes_with_values_in_HSE06_unless_they_name_another_method": ["Al_Zr–Ga_Hf(+1) has more bonds between the host's anions than at -2, so its further holes may be held by the rearranged host as much as by the defect.", "Al_Zr–Ga_Hf(0) has more of the host's atoms off their sites than at -2, so its further carriers may be held by the rearranged host as much as by the defect.", "Al_Zr–Ga_Hf(-4) has more electrons than such parts usually hold, near the conduction band, so some may be the host's own.", "Al_Zr–Ga_Hf(-4) has a state in which atoms of the host have left their sites, which isn't counted, whether the host or a guest holds the further electrons. It would lie under the more positive charges for a Fermi level above 5.30 eV. The state that is given lies 0.19 eV above it.", "As the cell gives it, Al_Zr would also take the charge -5 within 0.5 eV of the conduction band. That isn't counted, as those electrons may be the host's own, and so may those of any level as near to that band.", "Al_Zr(+1) has a state in which atoms of the host have joined or left their sites to take the further holes, which isn't counted. It would lie under the less positive charges for a Fermi level below 1.30 eV. The state that is given lies 1.07 eV above it.", "Al_Zr(+2) has a state in which atoms of the host have joined or left their sites to take the further holes, which isn't counted. It would lie under the less positive charges for a Fermi level below 1.14 eV.", "Ga_Hf(-3) has more electrons than such parts usually hold, near the conduction band, so some may be the host's own.", "As the cell gives it, Ga_Hf would also take the charge -4 within 0.5 eV of the conduction band. That isn't counted, as those electrons may be the host's own, and so may those of any level as near to that band.", "Ga_Hf(-5) has a state in which atoms of the host have left their sites, which isn't counted, whether the host or a guest holds the further electrons. It would lie under the more positive charges for a Fermi level above 5.51 eV.", "Ga_Hf(-4) has a state in which atoms of the host have left their sites, which isn't counted, whether the host or a guest holds the further electrons. It would lie under the more positive charges for a Fermi level above 5.48 eV.", "Ga_Hf(-3) has a state in which atoms of the host have left their sites, which isn't counted, whether the host or a guest holds the further electrons. It would lie under the more positive charges for a Fermi level above 5.20 eV. The state that is given lies 0.20 eV above it.", "Ga_Hf(+1) has a state in which atoms of the host have joined or left their sites to take the further holes, which isn't counted. It would lie under the less positive charges for a Fermi level below 1.22 eV. The state that is given lies 1.04 eV above it.", "Ga_Hf(+2) has a state in which atoms of the host have joined or left their sites to take the further holes, which isn't counted. It would lie under the less positive charges for a Fermi level below 1.06 eV.", "In HSE06 the host traps a hole by itself, 0.34 eV from the band's edge, so a further one that a defect holds no more than 0.05 eV deeper isn't counted."]}, "run_times": ["search of many r²SCAN relaxations, four at a time, in the small cell, 13 runs (96 atoms): 1,739 to 4,436 s each on 16 vCPUs (AMD EPYC).", "r²SCAN relaxation, in the main cell, 95 runs: 70 to 836 s each on 8 vCPUs (AMD EPYC, Intel Xeon).", "HSE06 band edges, in the primitive cell (12 atoms): 27 s on 32 vCPUs (AMD EPYC).", "r²SCAN band edges, in the primitive cell, 2 runs (12 atoms): 9 to 48 s each on 32 vCPUs (AMD EPYC).", "HSE06 relaxation, in the main cell, 57 runs: 7 to 38 s each on one H100.", "r²SCAN relaxation, in the large cell: 78 s on 32 vCPUs (AMD EPYC).", "r²SCAN relaxation, in the large cell, 6 runs: 7 to 22 s each on one H100.", "PBE0 relaxation, in the main cell, 7 runs: 6 to 16 s each on one H100.", "PBE0 band edges, in the primitive cell (12 atoms): 24 s on 32 vCPUs (AMD EPYC)."]}